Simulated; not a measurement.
{"formula": "SrGeBi", "space_group": "Cmcm", "property": "electric field gradients and quadrupole couplings", "method": {"name": "r²SCAN+rVV10", "program": "dft", "known_error": "In our tests on 74 crystals, 83 quadrupole couplings of various elements lay typically 10% from the measured ones, and within 25% four times in five, though small ones can be far off."}, "notes": ["The gradients are for atoms at rest. Vzz is the tensor's principal value of largest size. A coupling is the size of eQVzz/h, for the isotope's tabulated quadrupole moment Q (Stone, IAEA, INDC(NDS)-0833, 2021, and for Bi arXiv:2503.19488). The gradients are calculated with harder PAW data than usual, which can change the gradients at elements other than Bi by about a tenth.", "Spin–orbit coupling is left out, which can move the gradients at and beside Bi. In our tests it moved some heavy elements' by next to nothing, and Bi's in Bi₂Se₃ by over half."], "caution": "Some of these results are doubtful; see the notes after them.", "structure": {"cell": {"a": 4.5, "b": 19.058, "c": 4.155}, "sites": [["Sr", "4c", 0, 0.0966, 0.25], ["Ge", "4c", 0, 0.4609, 0.25], ["Bi", "4c", 0, 0.2806, 0.25]], "relaxed_in": "r²SCAN+rVV10", "starting_structure": "a calculated one from the Alexandria database"}, "values": {"sites": {"Sr": {"Vzz_1e21_V_per_m2": -1.13, "asymmetry": 0.69, "isotope": "87Sr", "quadrupole_coupling_size_MHz": 8.34, "highest_NQR_line_MHz": 1.34}, "Ge": {"Vzz_1e21_V_per_m2": -11.1, "asymmetry": 0.73, "isotope": "73Ge", "quadrupole_coupling_size_MHz": 52.8, "highest_NQR_line_MHz": 8.41}, "Bi": {"Vzz_1e21_V_per_m2": -37.1, "asymmetry": 0.36, "Vzz_axis": "along b (along its bonds to Ge and Sr)", "isotope": "209Bi", "quadrupole_coupling_size_MHz": 379, "highest_NQR_line_MHz": 62.4}}}, "ground_state": {"method": "r²SCAN+rVV10", "program": "dft", "energy_above_hull_meV_per_atom": 144, "magnetic_order": "none"}, "notes_on_the_results": {"notes": ["By Löwdin's projections, Bi's p orbital along the axis of Vzz holds 1.19 electrons, and the two across it 1.01 each on average. These counts move charge from anions to cations, so they compare only between sites with like neighbours, and to about 0.03 electron. In our tests an imbalance of under 0.2 electron followed the gradient poorly.", "At Sr and Ge, a coarser mesh of k-points may change the gradient by up to a quarter, or by 0.04 × 10²¹ V/m² where it is small."]}, "run_times": {"this_property": ["r²SCAN+rVV10 single point with electric field gradients, 2 runs (6 atoms, 800 eV cutoff): 35 s (1,024 k-points) and 67 s (2,160 k-points) on 16 vCPUs (Intel Xeon).", "r²SCAN+rVV10 single point (6 atoms, 512 k-points): 59 s on 4 vCPUs (Intel Xeon).", "Together these used 31 vCPU-minutes."]}}